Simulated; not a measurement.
{"formula": "MnNiSb", "space_group": "F-43m", "property": "relaxed structure and ground state", "method": {"name": "B3LYP", "program": "dft", "in_general": "The crystal is relaxed with density functional theory in a plane-wave PAW code, using B3LYP, a hybrid functional that was fitted to molecules, with a fifth of exact exchange, with spin. DFT starts from a learned potential's guess (PET-MAD or PET-OMat) where that lies near the starting structure, and from the starting structure too where the guess goes far. A few collinear magnetic orders are tried wherever a moment survives, and the relaxation keeps the starting symmetry unless such an order lowers it. All this is at 0 K, for perfectly ordered crystals, without zero-point energy, spin–orbit coupling, a Hubbard U or long-range dispersion forces. Here r²SCAN relaxes each crystal first and searches its magnetic orders. B3LYP then relaxes it again on a coarser k-mesh, and its energy is corrected to the usual mesh by the change that r²SCAN shows between the two. In HSE06, where we tested it, that leaves an error of about 2 meV per atom in an insulator, and up to 20 in a metal. Where both functionals give a crystal no moments and a gap of over 0.15 eV, and r²SCAN shows that the coarser mesh displaces its structure, that is corrected in the same way.", "caveats": ["In a magnetic alloy or element, B3LYP has several states of the d orbitals, and one of lower symmetry may lie below this one. In our tests in HSE06 one did in four of eight such metals, by 0.04 to 0.21 eV per atom. Opposed spins can themselves lower the symmetry and reach such a state, so the difference between the two orders may be off by as much.", "Elemental Ni's magnetic order and energy are in doubt, since its d orbitals have several states. In our tests in HSE06, a ferromagnet of lower symmetry lay 0.05 eV per atom below the cubic one that was compared."]}, "notes": ["In a magnetic alloy or element, B3LYP has several states of the d orbitals, and one of lower symmetry may lie below this one. In our tests in HSE06 one did in four of eight such metals, by 0.04 to 0.21 eV per atom. Opposed spins can themselves lower the symmetry and reach such a state, so the difference between the two orders may be off by as much.", "B3LYP began from r²SCAN's result, and ran on a coarser k-mesh. Its energy is corrected to the usual mesh by the change that r²SCAN shows between the two, which in a metal leaves it uncertain by 5 to 20 meV per atom.", "Elemental Ni's magnetic order and energy are in doubt, since its d orbitals have several states. In our tests in HSE06, a ferromagnet of lower symmetry lay 0.05 eV per atom below the cubic one that was compared."], "caution": "Some of these results are doubtful; see the notes after them.", "structure": {"cell": {"a": 6.008}, "sites": [["Mn", "4a", 0, 0, 0], ["Ni", "4c", 0.25, 0.25, 0.25], ["Sb", "4b", 0.5, 0.5, 0.5]], "relaxed_in": "B3LYP", "starting_structure": "a measured one from the Crystallography Open Database", "before_relaxation": {"space_group": "F-43m", "cell": {"a": 5.927}, "sites": [["Mn", "4a", 0, 0, 0], ["Ni", "4c", 0.25, 0.25, 0.25], ["Sb", "4b", 0.5, 0.5, 0.5]]}}, "values": {"volume_Å3_per_atom": 18.08, "density_g_per_cm3": 7.21, "band_gap_eV": 0.0, "magnetic_order": "ferromagnetic", "net_spin_moment_μB_per_formula_unit": 4.07, "largest_atomic_spin_moment_μB": 4.1}, "measured": ["Measured at an unlisted temperature: a = 5.927 Å (Otto et al., Journal of Physics: Condensed Matter 1, 2341, 1989; COD 1538915). The relaxed volume is 4.2% larger."], "notes_on_the_results": {"notes": ["Relaxed MnNiSb: space group F-43m, 3 atoms in the primitive cell, 18.08 Å³ per atom, 7.21 g/cm³", "Neighbours: Mn has 4 Ni at 2.60 Å and 6 Sb at 3.00 Å. Ni has 4 Mn at 2.60 Å and 4 Sb at 2.60 Å. Sb has 4 Ni at 2.60 Å and 6 Mn at 3.00 Å.", "Elemental Sb couldn't be calculated in B3LYP, so there is no formation energy.", "Magnetism: ferromagnetic, with a net moment of 4.07 μB per formula unit (μ₀M = 0.875 T). The moments within atomic spheres, whose radii are about 0.4 of each atom's shortest bond and so grow with it, are Mn 4.10, Ni 0.07, Sb −0.10 μB. r²SCAN searched the magnetic orders from five collinear starts, and its best with opposed spins was then relaxed in B3LYP too. In B3LYP that lies 118 meV per Mn above parallel spins, give or take 60 on these k-meshes. In r²SCAN itself, the best order with opposed spins lies 162 meV per Mn above parallel spins.", "r²SCAN had relaxed the crystal to 17.03 Å³ per atom.", "Band gap (B3LYP): none, so it is a metal. The run keeps the crystal's symmetry, so it would miss a gap that needs orbitals or charges to order."]}, "run_times": {"this_calculation": ["r²SCAN single point, 13 runs (spin-polarised): from 5 s (3 atoms, 432 k-points) to 58 s (6 atoms, 768 k-points) on 4 vCPUs, summing to 5.3 min.", "r²SCAN relaxation (3 atoms, 9×9×9 k-mesh, spin-polarised, 3 steps): 25 s on 4 vCPUs (Intel Xeon).", "r²SCAN relaxation, 2 runs (spin-polarised): 23 s (3 atoms, 16×16×16 k-mesh, 3 steps) and 87 s (6 atoms, 392 k-points, 4 steps) on 16 vCPUs.", "B3LYP single point, 4 runs (spin-polarised): from 42 s (3 atoms, 432 k-points) to 3.9 min (6 atoms, 216 k-points) on 16 vCPUs (AMD EPYC), summing to 7.9 min.", "B3LYP relaxation, 2 runs (spin-polarised, 4 steps): 1.9 min (3 atoms, 432 k-points) and 6.8 min (6 atoms, 216 k-points) on 16 vCPUs (AMD EPYC).", "Together these used 5.3 vCPU-hours."]}}